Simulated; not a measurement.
{"formula": "LaZn2", "space_group": "P6_3/mmc", "property": "orbital make-up of the electronic states", "method": {"name": "r²SCAN, with Löwdin's projections of the states", "program": "our DFT code", "known_error": "In our tests on 61 crystals, our DFT code and VASP agreed within 0.05 eV on a centre and 1 point on a share nine times in ten, but another choice of orbitals often changes a share by 10 to 60% of itself, and typically moves a centre by 0.1 eV, or by 0.3 for an early metal's d and 0.7 for a metal's p."}, "notes": ["Our DFT code projects the states on free atoms' orbitals, made orthogonal by Löwdin's method, and our own script averages over energy, so counts and shares are approximate.", "A shell's centre is the mean energy of the middle 80% of its filled states, over all its element's atoms, and its marks are the means around their 10% and 90% points. Its count includes its share of the bonds, so a formally empty shell has one too.", "In our tests against measurement (in arXiv:1505.05245 and arXiv:2007.11150), r²SCAN put the d states of Zn and Cd 1.6 to 3.2 eV too high.", "Energies are from the Fermi level, and states are counted down to −12 eV, or −17 for La 5d and Zn 3d. A shell may have gaps between its marks, so its centre is a mean and needn't be a level. Weight in a distant band can pull a mark far out, and the centre too.", "Densities of states are of both spins, and are converged to about 5%, except beside narrow peaks and in dips. Those at the Fermi level are averaged over about 0.1 eV, so beside a steep edge they take in its tail.", "The rest of the states lies in shells that aren't named, such as most elements' outer s, or in no orbital, as between the atoms. Most metals' empty p shells aren't projected on, so their neighbours' counts and shares take in part of that weight.", "The d shell of La is wide enough to take in part of the neighbours' states, so its weight in the filled states and at the Fermi level can be too high.", "The f shell of La is empty in the free atom, so its count is mixed in from other states, and its weight in the filled states and at the Fermi level depends much on the projection."], "caution": "The crystal's structure or ground state is in some doubt; see the notes after the results.", "structure": {"cell": {"a": 5.769, "c": 8.674}, "sites": [["La", "4f", "1/3", "2/3", 0.0524], ["Zn", "2a", 0, 0, 0], ["Zn", "6h", 0.8414, 0.6828, 0.25]], "relaxed_in": "r²SCAN", "starting_structure": "a calculated one from the Alexandria database"}, "values": {"filled_shells": {"La 5d": {"electrons_per_atom": 2.9, "centre_eV": -1.91, "lower_mark_eV": -5.6, "upper_mark_eV": -0.3}, "La 4f": {"electrons_per_atom": 0.2, "centre_eV": -1.04, "lower_mark_eV": -4.3, "upper_mark_eV": -0.1}, "Zn 3d": {"electrons_per_atom": 9.9, "centre_eV": -7.3, "lower_mark_eV": -7.7, "upper_mark_eV": -6.9}}, "states_at_the_fermi_level_per_eV_per_atom": 0.45, "mean_states_per_eV_per_atom_in_ranges_from_the_fermi_level": {"−1.5 to 0 eV": 0.6, "−0.3 to 0 eV": 0.62, "0 to 0.3 eV": 0.41, "0 to 1.5 eV": 0.77}, "shares_at_the_fermi_level_percent": {"La 5d": 56, "La 4f": 9, "Zn 3d": 1, "the rest": 34}, "states_at_the_fermi_level_per_eV_per_atom_of_its_element": {"La 5d": 0.76, "La 4f": 0.12, "Zn 3d": 0.009}}, "ground_state": {"method": "r²SCAN", "program": "our DFT code", "energy_above_hull_meV_per_atom": 50, "magnetic_order": "none"}, "notes_on_the_results": {"notes": ["Within 1.5 eV of the Fermi level the density of states, per eV and atom and averaged over about 0.1 eV, is highest (1.02) at +0.80 eV. Within 1.5 eV of the Fermi level it is lowest (0.38) at +0.10 eV.", "The remaining notes are on the crystal's structure and ground state.", "The crystal lies 50 meV per atom above another structure of this formula, one from the Materials Project in space group Imma."]}, "run_times": {"this_property": ["Our DFT code, r²SCAN single point with density of states (12 atoms, 196 k-points, 1,352-point k-mesh for the density of states): 22 s on 16 vCPUs (Intel Xeon)."]}}